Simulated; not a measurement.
{"material": "Ga0.75Sc0.25N with In on 16.7% of the cation sites, stress-free", "wanted": "its permittivity, stiffness and piezoelectric constants", "series": ["Wurtzites with 8 In on cation sites, in a cell of 48 formula units, stress-free: the host changes", "Ga0.75Sc0.25N with 8 X on cation sites, in a cell of 48 formula units, stress-free: the element X changes", "Ga0.75Sc0.25N with n In on cation sites, in a cell of 48 formula units, stress-free: the number n changes"], "method": "Plane-wave PAW DFT in our DFT code, at 0 K, in a neutral periodic cell of 48 formula units, Ga28Sc12In8N48, with a smooth cutoff centred at 570 eV (510 in HSE06). Structures were searched with the learned potential PET-MAD, and relaxed on the forces of r²SCAN+rVV10. The cations are in one fixed quasi-random arrangement. The cell's a and c are relaxed, and it keeps its hexagonal shape. Values in r²SCAN, PBEsol, LDA and HSE06 are each relaxed again in that functional, on its own lattice. Gaps are between the last filled and the first empty level on four k-points that include Γ, after a search for lower electronic states. Optical permittivities and Born charges are by perturbation theory, on k-points that our DFT code refines. The ions' harmonic response, the stiffness and the Berry phases are by finite differences on a shifted 2×2×2 k-mesh, and in HSE06 on those four points.", "definitions": "Permittivities are relative and at fixed strain, stiffnesses are at fixed field, and piezoelectric constants are the proper ones. All are those of one domain, with no part from moving walls, hopping defects or a change of phase. Axis 3 is c, from a cation to the anion that it bonds along c, and the tensors are averaged about it. d33f = e33/C33 and e31f = e31 − e33·C13/C33 are a clamped film's, kt² = e33²/(e33² + ε₀·ε33·C33), and the sound speed is the longitudinal one at open circuit. The effective polar frequency is that at which one vibration with all the Born charges' strength would give the ions' part of the permittivity. The shifts are means along axis 3, for a field or a strain along it, and linearity is tested only there. Coordinations are Hoppe's effective ones.", "known_errors": ["Mean errors of r²SCAN+rVV10 against measurements at room temperature, with marks that were set beforehand: undoped wurtzites' stiffness, 5% on 15 values (mark 10%); undoped wurtzites' piezoelectric constants, 17% on 6 values (mark 20%); undoped wurtzites' static permittivity, 8% on 5 values (mark 15%); d33 in wurtzite alloys other than AlScN, 57% on 4 values (mark 30%), which misses; their gain in d33, 37% on 6 changes with doping (mark 50%); wurtzites' optical permittivity, 12% on 11 values (mark 10%) and 37% on 5 changes with doping (mark 50%), which misses.", "For GaN alone, the sizes were off by these amounts: static permittivity +0 to +1% (2 values); stiffness −2 to +5% (5 values); optical permittivity +1% (1 value).", "Most alloys' measured values are films' or resonators', and laboratories differ by up to about half, so that error may not all be the method's. Strained films, GaN's piezoelectric constants and hosts other than AlN, GaN and ZnO weren't checked against measurements.", "Against denser k-meshes, in three alloys, the semilocal permittivities, stiffnesses and e33 moved by 0.2% at most, and the shears' e by under 2%.", "In 8 polar cells VASP, along our DFT code's patterns of shifts, differed on average by 12.6% in the ions' part of ε33, 1.2% in e33 and 0.3% in C33.", "In 12 nitride alloys, the standard deviation between two or three quasi-random arrangements was 0 to 8% in e33, 1 to 12% in d33f and 0 to 5% in ε33."], "phases": {"wurtzite": {"static_permittivity_33": {"r²SCAN+rVV10": 12.78, "r²SCAN": 12.85, "PBEsol": 13.53, "LDA": 13.09, "HSE06": 12.32}, "static_permittivity_11": {"r²SCAN+rVV10": 10.73, "r²SCAN": 10.81, "PBEsol": 11.38, "LDA": 11.02, "HSE06": 10.34}, "optical_permittivity_33": {"r²SCAN+rVV10": 6.08, "r²SCAN": 6.06, "PBEsol": 6.65, "LDA": 6.51, "HSE06": 5.63}, "optical_permittivity_11": {"r²SCAN+rVV10": 5.89, "r²SCAN": 5.87, "PBEsol": 6.41, "LDA": 6.28, "HSE06": 5.47}, "e33_C_per_m2": {"r²SCAN+rVV10": 1.51, "r²SCAN": 1.41, "PBEsol": 1.44, "LDA": 1.54, "HSE06": 1.42}, "e31_C_per_m2": {"r²SCAN+rVV10": -0.55, "r²SCAN": -0.51, "PBEsol": -0.53, "LDA": -0.57, "HSE06": -0.51}, "e15_C_per_m2": {"r²SCAN+rVV10": -0.3, "r²SCAN": -0.27, "PBEsol": -0.29, "LDA": -0.31, "HSE06": -0.28}, "d33_pm_per_V": {"r²SCAN+rVV10": 10.1, "r²SCAN": 9.2, "PBEsol": 10.1, "LDA": 10.5, "HSE06": 8.9}, "d31_pm_per_V": {"r²SCAN+rVV10": -4.2, "r²SCAN": -3.8, "PBEsol": -4.3, "LDA": -4.4, "HSE06": -3.7}, "d15_pm_per_V": {"r²SCAN+rVV10": -4.2, "r²SCAN": -3.8, "PBEsol": -4.2, "LDA": -4.4, "HSE06": -3.6}, "d33f_pm_per_V": {"r²SCAN+rVV10": 6.07, "r²SCAN": 5.69, "PBEsol": 6.08, "LDA": 6.16, "HSE06": 5.57}, "e31f_C_per_m2": {"r²SCAN+rVV10": -1.26, "r²SCAN": -1.16, "PBEsol": -1.21, "LDA": -1.32, "HSE06": -1.15}, "thickness_coupling_kt2_percent": {"r²SCAN+rVV10": 7.5, "r²SCAN": 6.6, "PBEsol": 6.8, "LDA": 7.6, "HSE06": 6.7}, "C33_GPa": {"r²SCAN+rVV10": 248, "r²SCAN": 249, "PBEsol": 237, "LDA": 250, "HSE06": 254}, "C11_GPa": {"r²SCAN+rVV10": 278, "r²SCAN": 276, "PBEsol": 264, "LDA": 280, "HSE06": 284}, "C12_GPa": {"r²SCAN+rVV10": 136, "r²SCAN": 131, "PBEsol": 129, "LDA": 139, "HSE06": 132}, "C13_GPa": {"r²SCAN+rVV10": 118, "r²SCAN": 114, "PBEsol": 113, "LDA": 123, "HSE06": 115}, "C44_GPa": {"r²SCAN+rVV10": 72, "r²SCAN": 73, "PBEsol": 68, "LDA": 71, "HSE06": 76}, "sound_speed_along_c_km_per_s": {"r²SCAN+rVV10": 6.93, "r²SCAN": 6.93, "PBEsol": 6.76, "LDA": 6.87, "HSE06": 7.0}, "gap_eV": {"r²SCAN+rVV10": 2.28, "r²SCAN": 2.29, "PBEsol": 1.88, "LDA": 2.06, "HSE06": 3.05}, "lattice_constants_A": {"r²SCAN+rVV10": [3.324, 5.288], "r²SCAN": [3.33, 5.302], "PBEsol": [3.324, 5.292], "LDA": [3.293, 5.244], "HSE06": [3.329, 5.295]}, "what_explains_them_in_r²SCAN+rVV10": {"c_over_a": 1.591, "mean_u": 0.3832, "least_and_most_buckling_of_a_column_A": [0.49, 0.71], "volume_per_cation_site_A3": 25.29, "density_g_per_cm3": 5.584, "by_element": {"Ga": {"coordination": 4.0, "bond_A": 1.962, "bader_charge_e": 1.64, "born_charge_11_33_e": [2.72, 2.81], "shift_against_N_pm_per_MV_per_cm": 0.27, "shift_against_N_pm_per_percent_of_strain": 0.78}, "In": {"coordination": 4.0, "bond_A": 2.132, "bader_charge_e": 1.55, "born_charge_11_33_e": [2.78, 2.94], "shift_against_N_pm_per_MV_per_cm": 0.33, "shift_against_N_pm_per_percent_of_strain": 1.38}, "Sc": {"coordination": 4.0, "bond_A": 2.084, "bader_charge_e": 1.9, "born_charge_11_33_e": [3.0, 3.29], "shift_against_N_pm_per_MV_per_cm": 0.4, "shift_against_N_pm_per_percent_of_strain": 2.24}, "N": {"coordination": 3.8, "bond_A": 2.007, "bader_charge_e": -1.69, "born_charge_11_33_e": [-2.8, -2.95]}}, "largest_shear_stress_that_the_held_shape_leaves_GPa": 0.2, "effective_polar_frequency_11_33_per_cm": [525, 471], "ions'_part_of_the_permittivity_33": {"linear": 6.7, "between fields of ±1 MV/cm": 6.7}, "with_the_ions_clamped": {"e33_C_per_m2": -0.87, "C33_GPa": 360}, "ions'_part_of_e33_C_per_m2": {"linear": 2.38, "between strains of ±0.5%": 2.38}}}}, "changes": {"from": "GaN with Sc on 25% of the cation sites, stress-free", "the wurtzite phase's static permittivity along c": {"r²SCAN+rVV10": 0.28, "r²SCAN": 0.28, "PBEsol": 0.32, "LDA": 0.27, "HSE06": 0.19, "methods_agree_on_the_sign": "yes"}, "the wurtzite phase's e33, in C/m²": {"r²SCAN+rVV10": -0.01, "r²SCAN": -0.02, "PBEsol": -0.04, "LDA": -0.04, "HSE06": -0.03, "methods_agree_on_the_sign": "too close to tell"}, "the wurtzite phase's d33 with its plane clamped, in pm/V": {"r²SCAN+rVV10": 0.43, "r²SCAN": 0.39, "PBEsol": 0.3, "LDA": 0.29, "HSE06": 0.24, "methods_agree_on_the_sign": "yes"}, "the wurtzite phase's thickness coupling kt², in %": {"r²SCAN+rVV10": 0.3, "r²SCAN": 0.2, "PBEsol": 0.0, "LDA": 0.1, "HSE06": 0.0, "methods_agree_on_the_sign": "too close to tell"}, "the wurtzite phase's C33, in GPa": {"r²SCAN+rVV10": -21, "r²SCAN": -21, "PBEsol": -19, "LDA": -19, "HSE06": -19, "methods_agree_on_the_sign": "yes"}}, "r²SCAN+rVV10_structure_of_the_wurtzite_phase": {"cell_A": [[9.971, 0.0, 0.0], [0.0, 11.514, 0.0], [0.0, 0.0, 10.576]], "fractional_positions": {"Ga": "0.0019 0.0025 0.0005; 0.1635 0.2488 0.0063; 0.9980 0.1618 0.2483; 0.1659 0.4116 0.2472; 0.9965 0.0001 0.4997; 0.9966 0.1601 0.7538; 0.0018 0.4963 0.0040; 0.1612 0.9219 0.2543; 0.0002 0.5011 0.5009; 0.1631 0.7535 0.5070; 0.9974 0.6702 0.7526; 0.1607 0.9195 0.7475; 0.3360 0.1692 0.2545; 0.5002 0.4092 0.2582; 0.5084 0.2503 0.4997; 0.3331 0.4981 0.0112; 0.4967 0.7532 0.0029; 0.5024 0.9214 0.2503; 0.4984 0.7506 0.4987; 0.4968 0.9172 0.7519; 0.8390 0.2435 0.0031; 0.6671 0.1652 0.2510; 0.8338 0.2475 0.4996; 0.6722 0.1634 0.7519; 0.8369 0.7543 0.0017; 0.8356 0.9252 0.2458; 0.6689 0.4971 0.4982; 0.8413 0.9196 0.7563", "In": "0.1612 0.2480 0.4958; 0.1666 0.4175 0.7566; 0.0042 0.6699 0.2477; 0.6688 0.0032 0.5045; 0.8382 0.4100 0.7471; 0.6669 0.4989 0.0024; 0.8337 0.7506 0.4991; 0.6680 0.6739 0.7530", "Sc": "0.1602 0.7516 0.9889; 0.3262 0.9995 0.0059; 0.4998 0.2516 0.0013; 0.3326 0.9942 0.4888; 0.3319 0.1612 0.7468; 0.5005 0.4136 0.7408; 0.3317 0.6738 0.2441; 0.3320 0.5029 0.4855; 0.3344 0.6696 0.7462; 0.6700 0.9978 0.9920; 0.8352 0.4085 0.2517; 0.6638 0.6712 0.2447", "N": "0.0022 0.0024 0.1865; 0.1654 0.2455 0.1952; 0.9867 0.1588 0.4328; 0.1549 0.4219 0.4316; 0.9987 0.0010 0.6873; 0.1544 0.2413 0.6972; 0.0013 0.1657 0.9416; 0.1681 0.4159 0.9589; 0.0072 0.4931 0.1865; 0.1706 0.7681 0.1822; 0.0122 0.6613 0.4480; 0.1517 0.9131 0.4398; 0.0014 0.5138 0.6845; 0.1571 0.7561 0.6966; 0.9868 0.6568 0.9401; 0.1568 0.9234 0.9320; 0.3314 0.0038 0.2083; 0.5013 0.2476 0.1987; 0.3475 0.1703 0.4404; 0.5092 0.4117 0.4441; 0.3305 0.9896 0.6891; 0.5113 0.2389 0.6865; 0.3250 0.1699 0.9446; 0.4865 0.4198 0.9381; 0.3350 0.4906 0.2008; 0.4978 0.7639 0.1860; 0.3289 0.6808 0.4443; 0.5038 0.9070 0.4332; 0.3358 0.5026 0.6791; 0.4980 0.7627 0.6824; 0.3389 0.6608 0.9496; 0.4937 0.9110 0.9369; 0.6655 0.0034 0.1930; 0.8338 0.2364 0.1876; 0.6699 0.1778 0.4355; 0.8368 0.4153 0.4513; 0.6689 0.9967 0.7104; 0.8357 0.2329 0.6846; 0.6763 0.1720 0.9366; 0.8464 0.4063 0.9514; 0.6591 0.4937 0.2043; 0.8325 0.7647 0.1863; 0.6543 0.6595 0.4425; 0.8425 0.9230 0.4294; 0.6671 0.5013 0.6831; 0.8452 0.7611 0.6997; 0.6669 0.6803 0.9567; 0.8473 0.9146 0.9408"}}, "run_times": ["one phase's search with PET-MAD, and its r²SCAN+rVV10 relaxations in our DFT code, 2 runs (96 atoms): 144 to 184 s each on 8 vCPUs (AMD EPYC).", "r²SCAN+rVV10 relaxations and responses to fields and strains, for 1 phase, in our DFT code (96 atoms): 169 s on one H200.", "the phases relaxed again in r²SCAN, in our DFT code, with steps from PET-MAD (96 atoms): 84 s on 8 vCPUs (AMD EPYC).", "r²SCAN relaxations and responses to fields and strains, for 1 phase, in our DFT code (96 atoms): 88 s on one H200.", "the phases relaxed again in PBEsol, in our DFT code, with steps from PET-MAD (96 atoms): 53 s on 8 vCPUs (AMD EPYC).", "PBEsol relaxations and responses to fields and strains, for 1 phase, in our DFT code (96 atoms): 94 s on one H200.", "the phases relaxed again in LDA, in our DFT code, with steps from PET-MAD (96 atoms): 76 s on 8 vCPUs (AMD EPYC).", "LDA relaxations and responses to fields and strains, for 1 phase, in our DFT code (96 atoms): 74 s on one H200.", "HSE06 relaxations and responses to fields and strains, for 1 phase, in our DFT code (96 atoms): 242 s on one H200."]}